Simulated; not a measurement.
{"formula": "Tl5BiS4", "space_group": "C2/m", "property": "orbital make-up of the electronic states", "method": {"name": "r²SCAN+rVV10, with Löwdin's projections of the states", "program": "our DFT code", "known_error": "In our tests on 61 crystals, our DFT code and VASP agreed within 0.05 eV on a centre and 1 point on a share nine times in ten, but another choice of orbitals often changes a share by 10 to 60% of itself, and typically moves a centre by 0.1 eV, or by 0.3 for an early metal's d and 0.7 for a metal's p."}, "notes": ["Our DFT code projects the states on free atoms' orbitals, made orthogonal by Löwdin's method, and our own script averages over energy, so counts and shares are approximate.", "A shell's centre is the mean energy of the middle 80% of its filled states, over all its element's atoms, and its marks are the means around their 10% and 90% points. Its count includes its share of the bonds, so a formally empty shell has one too.", "Energies are from the valence-band top, and states are counted down to −17 eV. A shell may have gaps between its marks, so its centre is a mean and needn't be a level. Weight in a distant band can pull a mark far out, and the centre too.", "The shares of the highest filled and the lowest empty state are means over any states that are degenerate with them. Those within 0.3 eV can differ, since a flatter band nearby can outweigh that state.", "The rest of the states lies in shells that aren't named, such as most elements' outer s, or in no orbital, as between the atoms.", "These states are calculated without spin–orbit coupling, which would split Bi 6p and Tl 6p.", "The remaining notes are on the crystal's structure and ground state.", "Without spin–orbit coupling, the gap in r²SCAN+rVV10 of a compound of Pb, Bi or Po can be far wider than the real one, as it is in PbTe and Bi₂Te₃.", "With spin–orbit coupling a gap in r²SCAN+rVV10 is usually too narrow, so it needn't be nearer the real one than the gap without."], "structure": {"cell": {"a": 17.992, "b": 4.122, "c": 8.269, "beta": 111.9}, "sites": [["Tl", "2a", 0, 0, 0], ["Tl", "4i", 0.3014, 0, 0.1897], ["Tl", "4i", 0.3459, 0, 0.7121], ["Bi", "2c", 0, 0, 0.5], ["S", "4i", 0.1619, 0, 0.5354], ["S", "4i", 0.4664, 0, 0.2477]], "relaxed_in": "r²SCAN+rVV10", "starting_structure": "a calculated one from the Alexandria database"}, "values": {"filled_shells": {"Tl 6s": {"electrons_per_atom": 1.7, "centre_eV": -4.81, "lower_mark_eV": -6.8, "upper_mark_eV": -1.1}, "Tl 6p": {"electrons_per_atom": 1.1, "centre_eV": null, "lower_mark_eV": null, "upper_mark_eV": -1.1}, "Bi 6s": {"electrons_per_atom": 2.0, "centre_eV": -9.96, "lower_mark_eV": -13.7, "upper_mark_eV": -2.5}, "Bi 6p": {"electrons_per_atom": 2.1, "centre_eV": null, "lower_mark_eV": null, "upper_mark_eV": -2.2}, "S 3p": {"electrons_per_atom": 4.6, "centre_eV": -2.35, "lower_mark_eV": -5.5, "upper_mark_eV": -0.8}}, "shares_within_0.3_eV_of_the_valence_band_top_percent": {"S 3p": 58, "Tl 6s": 26, "Tl 6p": 9, "Bi 6s": 4, "Bi 6p": 1, "the rest": 2}, "shares_within_0.3_eV_of_the_conduction_band_bottom_percent": {"Tl 6p": 73, "S 3p": 8, "Tl 6s": 6, "Bi 6p": 2, "the rest": 11}, "shares_of_the_highest_filled_state_percent": {"S 3p": 66, "Tl 6s": 20, "Bi 6s": 9, "Tl 6p": 2, "the rest": 2}, "shares_of_the_lowest_empty_state_percent": {"Tl 6p": 76, "Tl 6s": 5, "S 3p": 4, "Bi 6p": 2, "the rest": 13}}, "ground_state": {"method": "r²SCAN+rVV10", "program": "our DFT code", "energy_above_hull_meV_per_atom": 22, "magnetic_order": "none"}, "notes_on_the_results": {"notes": ["Part of Tl 6p lies far down, among the s bands, which pull its lower mark down to −12.6 eV, and can pull its centre too, which comes out at −4.19 eV, so neither is given as a value.", "Part of Bi 6p lies far down, among the s bands, which pull its lower mark down to −11.9 eV, and can pull its centre too, which comes out at −4.35 eV, so neither is given as a value."]}, "run_times": {"this_property": ["Our DFT code, r²SCAN+rVV10 single point with density of states (10 atoms, 196 k-points, 1,568-point k-mesh for the density of states): 30 s on 16 vCPUs (AMD EPYC)."]}}